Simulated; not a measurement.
{"series": "Responses to fields and strains: Fluorite oxides with 4 Ti on cation sites, in a cell of 32 formula units, as a (001) film at +2% strain", "what_changes": "the host", "about": "These values are gathered from the members' own records, and the series may have further members that aren't given here. A pair of members is compared in the methods that have both. The methods disagree on it if two put it in opposite orders, each by more than any stated margin, and it's otherwise too close to tell if one is within that margin. Signs are counted likewise. A percentage is null where the mean size is within the margin. Agreement between methods doesn't show that they're right.", "quantities": [{"quantity": "the polar phase's static permittivity normal to the film", "methods_and_checks": ["DFT, for one domain at 0 K, from structures that the learned potential PET-MAD proposed. Each functional has its own relaxations. Against measurements, the static permittivity of stress-free cells in r²SCAN+rVV10 had errors of −31 to +145% (8 values) in HfO2 and its alloys and −11 to +27% (6 values) in ZrO2 and its alloys."], "members": [{"member": "Hf0.5Zr0.5O2", "r²SCAN+rVV10": 39.2, "PBEsol": 37.9, "LDA": 30.8}, {"member": "HfO2", "r²SCAN+rVV10": 33.7, "PBEsol": 34.2, "LDA": 29.1}, {"member": "ZrO2", "note": "In r²SCAN+rVV10 the polar cell lies 25% of the way from the pure phase to the tetragonal phase, so its piezoelectric constants can be far from an undistorted one's.", "r²SCAN+rVV10": 48.6, "PBEsol": 51.8, "LDA": 34.5}], "agreement": {"margin": 0.3, "all methods": {"on_each_member's_sign": {"agree": 3, "disagree": 0}, "on_each_pair's_order": {"agree": 3, "disagree": 0}}, "PBEsol against r²SCAN+rVV10": {"on_each_member's_sign": {"agree": 3, "disagree": 0}, "on_each_pair's_order": {"agree": 3, "disagree": 0}, "mean_difference": 0.8, "mean_absolute_difference_as_percent_of_the_mean_size": 4.1, "mean_absolute_difference_in_changes_between_members_as_percent_of_their_mean_size": 30.2}, "LDA against r²SCAN+rVV10": {"on_each_member's_sign": {"agree": 3, "disagree": 0}, "on_each_pair's_order": {"agree": 3, "disagree": 0}, "mean_difference": -9.03, "mean_absolute_difference_as_percent_of_the_mean_size": 22.3, "mean_absolute_difference_in_changes_between_members_as_percent_of_their_mean_size": 63.8}}}, {"quantity": "the polar phase's e33, in C/m²", "methods_and_checks": ["DFT, for one domain at 0 K, from structures that the learned potential PET-MAD proposed. Each functional has its own relaxations. Signs are for an axis along the polarisation, as counted from the fluorite structure. This quantity wasn't checked against measurements in HfO2 or ZrO2."], "members": [{"member": "Hf0.5Zr0.5O2", "r²SCAN+rVV10": -3.52, "PBEsol": -2.96, "LDA": -2.64}, {"member": "HfO2", "r²SCAN+rVV10": -3.13, "PBEsol": -2.82, "LDA": -2.75}, {"member": "ZrO2", "note": "In r²SCAN+rVV10 the polar cell lies 25% of the way from the pure phase to the tetragonal phase, so its piezoelectric constants can be far from an undistorted one's.", "r²SCAN+rVV10": -3.74, "PBEsol": -4.0, "LDA": -2.69}], "agreement": {"margin": 0.015, "all methods": {"on_each_member's_sign": {"agree": 3, "disagree": 0}, "on_each_pair's_order": {"agree": 1, "disagree": 2}}, "PBEsol against r²SCAN+rVV10": {"on_each_member's_sign": {"agree": 3, "disagree": 0}, "on_each_pair's_order": {"agree": 3, "disagree": 0}, "mean_difference": 0.203, "mean_absolute_difference_as_percent_of_the_mean_size": 10.9, "mean_absolute_difference_in_changes_between_members_as_percent_of_their_mean_size": 134.4}, "LDA against r²SCAN+rVV10": {"on_each_member's_sign": {"agree": 3, "disagree": 0}, "on_each_pair's_order": {"agree": 1, "disagree": 2}, "mean_difference": 0.77, "mean_absolute_difference_as_percent_of_the_mean_size": 22.2, "mean_absolute_difference_in_changes_between_members_as_percent_of_their_mean_size": 109.8}}}, {"quantity": "the polar phase's d33 with its plane clamped, in pm/V", "methods_and_checks": ["DFT, for one domain at 0 K, from structures that the learned potential PET-MAD proposed. Each functional has its own relaxations. Signs are for an axis along the polarisation, as counted from the fluorite structure. This quantity wasn't checked against measurements in HfO2 or ZrO2."], "members": [{"member": "Hf0.5Zr0.5O2", "note": "Its own record lists a doubt. The polar phase's softest strain has a modulus of 34 GPa in r²SCAN+rVV10, 33 GPa in PBEsol and 57 GPa in LDA, so the constants d that involve it are uncertain.", "r²SCAN+rVV10": -10.87, "PBEsol": -9.11, "LDA": -7.89}, {"member": "HfO2", "note": "Its own record lists a doubt. The polar phase's softest strain has a modulus of 39 GPa in r²SCAN+rVV10, 35 GPa in PBEsol and 58 GPa in LDA, so the constants d that involve it are uncertain.", "r²SCAN+rVV10": -9.0, "PBEsol": -8.41, "LDA": -8.31}, {"member": "ZrO2", "note": "In r²SCAN+rVV10 the polar cell lies 25% of the way from the pure phase to the tetragonal phase, so its piezoelectric constants can be far from an undistorted one's. The polar phase's softest strain has a modulus of 20 GPa in r²SCAN+rVV10, 15 GPa in PBEsol and 50 GPa in LDA, so the constants d that involve it are uncertain.", "r²SCAN+rVV10": -11.31, "PBEsol": -13.04, "LDA": -8.22}], "agreement": {"margin": 0.05, "all methods": {"on_each_member's_sign": {"agree": 3, "disagree": 0}, "on_each_pair's_order": {"agree": 1, "disagree": 2}}, "PBEsol against r²SCAN+rVV10": {"on_each_member's_sign": {"agree": 3, "disagree": 0}, "on_each_pair's_order": {"agree": 3, "disagree": 0}, "mean_difference": 0.207, "mean_absolute_difference_as_percent_of_the_mean_size": 13.1, "mean_absolute_difference_in_changes_between_members_as_percent_of_their_mean_size": 151.1}, "LDA against r²SCAN+rVV10": {"on_each_member's_sign": {"agree": 3, "disagree": 0}, "on_each_pair's_order": {"agree": 1, "disagree": 2}, "mean_difference": 2.25, "mean_absolute_difference_as_percent_of_the_mean_size": 21.7, "mean_absolute_difference_in_changes_between_members_as_percent_of_their_mean_size": 103.9}}}, {"quantity": "the tetragonal phase's static permittivity normal to the film, with its fourfold axis in the film's plane", "methods_and_checks": ["DFT, for one domain at 0 K, from structures that the learned potential PET-MAD proposed. Each functional has its own relaxations. Against measurements, the static permittivity of stress-free cells in r²SCAN+rVV10 had errors of −31 to +145% (8 values) in HfO2 and its alloys and −11 to +27% (6 values) in ZrO2 and its alloys."], "members": [{"member": "Hf0.5Zr0.5O2", "note": "In every method the tetragonal cell has distorted with the cell's own period, and only 18 to 32% of the Hf and Zr that could have eight bonds keep them. That can halve its permittivity.", "r²SCAN+rVV10": 42.2, "r²SCAN": 35.7, "PBEsol": 36.8, "LDA": 39.6}, {"member": "HfO2", "note": "In every method the tetragonal cell has distorted with the cell's own period, and only 14 to 36% of the Hf and Zr that could have eight bonds keep them. That can halve its permittivity.", "r²SCAN+rVV10": 38.1, "r²SCAN": 32.3, "PBEsol": 33.5, "LDA": 37.3}, {"member": "ZrO2", "note": "In every method the tetragonal cell has distorted with the cell's own period, and only 36 to 39% of the Hf and Zr that could have eight bonds keep them. That can halve its permittivity.", "r²SCAN+rVV10": 45.0, "PBEsol": 45.0, "LDA": 43.9}], "agreement": {"margin": 0.4, "all methods": {"on_each_member's_sign": {"agree": 3, "disagree": 0}, "on_each_pair's_order": {"agree": 3, "disagree": 0}}, "PBEsol against r²SCAN+rVV10": {"on_each_member's_sign": {"agree": 3, "disagree": 0}, "on_each_pair's_order": {"agree": 3, "disagree": 0}, "mean_difference": -3.33, "mean_absolute_difference_as_percent_of_the_mean_size": 8.0, "mean_absolute_difference_in_changes_between_members_as_percent_of_their_mean_size": 78.3}, "LDA against r²SCAN+rVV10": {"on_each_member's_sign": {"agree": 3, "disagree": 0}, "on_each_pair's_order": {"agree": 3, "disagree": 0}, "mean_difference": -1.5, "mean_absolute_difference_as_percent_of_the_mean_size": 3.6, "mean_absolute_difference_in_changes_between_members_as_percent_of_their_mean_size": 26.1}, "r²SCAN against r²SCAN+rVV10": {"on_each_member's_sign": {"agree": 2, "disagree": 0}, "on_each_pair's_order": {"agree": 1, "disagree": 0}, "mean_difference": -6.15, "mean_absolute_difference_as_percent_of_the_mean_size": 15.3, "mean_absolute_difference_in_changes_between_members_as_percent_of_their_mean_size": 17.1}}}, {"quantity": "the monoclinic phase's static permittivity normal to the film, with its long axis (when stress-free) in the film's plane and its twofold axis in the film's plane", "methods_and_checks": ["DFT, for one domain at 0 K, from structures that the learned potential PET-MAD proposed. Each functional has its own relaxations. Against measurements, the static permittivity of stress-free cells in r²SCAN+rVV10 had errors of −31 to +145% (8 values) in HfO2 and its alloys and −11 to +27% (6 values) in ZrO2 and its alloys."], "members": [{"member": "Hf0.5Zr0.5O2", "r²SCAN+rVV10": 24.4, "r²SCAN": 25.2, "PBEsol": 25.2, "LDA": 23.7}, {"member": "HfO2", "r²SCAN+rVV10": 22.9, "r²SCAN": 23.7, "PBEsol": 24.0, "LDA": 22.7}, {"member": "ZrO2", "r²SCAN+rVV10": 25.8, "r²SCAN": 26.9, "PBEsol": 26.4, "LDA": 24.7}], "agreement": {"margin": 0.2, "all methods": {"on_each_member's_sign": {"agree": 3, "disagree": 0}, "on_each_pair's_order": {"agree": 3, "disagree": 0}}, "r²SCAN against r²SCAN+rVV10": {"on_each_member's_sign": {"agree": 3, "disagree": 0}, "on_each_pair's_order": {"agree": 3, "disagree": 0}, "mean_difference": 0.9, "mean_absolute_difference_as_percent_of_the_mean_size": 3.7, "mean_absolute_difference_in_changes_between_members_as_percent_of_their_mean_size": 10.3}, "PBEsol against r²SCAN+rVV10": {"on_each_member's_sign": {"agree": 3, "disagree": 0}, "on_each_pair's_order": {"agree": 3, "disagree": 0}, "mean_difference": 0.833, "mean_absolute_difference_as_percent_of_the_mean_size": 3.4, "mean_absolute_difference_in_changes_between_members_as_percent_of_their_mean_size": 17.2}, "LDA against r²SCAN+rVV10": {"on_each_member's_sign": {"agree": 3, "disagree": 0}, "on_each_pair's_order": {"agree": 3, "disagree": 0}, "mean_difference": -0.667, "mean_absolute_difference_as_percent_of_the_mean_size": 2.7, "mean_absolute_difference_in_changes_between_members_as_percent_of_their_mean_size": 31.0}}}]}